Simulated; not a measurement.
{"formula": "Ta3W", "space_group": "P2/m", "property": "optical response and colour of a metal", "method": {"name": "r²SCAN", "program": "dft", "known_error": "In our tests on 21 metals, its reflectance near 633 nm missed the measured one by 4 percentage points in the median, but by 19 to 28 in copper, TiN and AuAl₂, and in an earlier test by 38 in VN."}, "notes": ["The spectrum is that of independent particles, without local fields or spin–orbit coupling. The free electrons' damping isn't calculated, but taken as 0.1 eV. The transitions between bands are smeared by 0.1 eV, and their lifetimes, which would smooth peaks and dips, are left out.", "A reflectance is a flat surface's at normal incidence, and the colour is that of its mirror reflection in daylight. They and ε are means over polarisations. The film is free-standing and has that mean ε, and the sunlight is AM1.5G. The sphere is far smaller than the wavelength, and a value for a range is a mean over photon energy.", "The lowest plasmon is taken as the first energy at which ε₁ rises through zero with an ε₂ under 2, or under 5 if that zero is sharp. The strongest peak of energy loss can lie far higher. Over 8 eV ε₁ often grazes zero, so the plasmon can be many eV wide, and another zero could have counted. Its energy hasn't been tested against measurement."], "caution": "The crystal's structure or ground state is in some doubt; see the notes after the results.", "structure": {"cell": {"a": 2.842, "b": 4.609, "c": 5.402, "beta": 100.31}, "sites": [["Ta", "1a", 0, 0, 0], ["Ta", "2n", 0.2647, 0.5, 0.7461], ["W", "1g", 0.5, 0, 0.5]], "relaxed_in": "r²SCAN", "starting_structure": "a calculated one from the Alexandria database"}, "values": {"unscreened_plasma_energy_of_free_electrons_eV": 7.28, "least_unscreened_plasma_energy_over_polarisations_eV": 6.78, "polarisation_of_plasmon_and_onset": "in the direction in which the crystal conducts best", "lowest_plasmon_eV": 23.33, "interband_onset_eV": null, "reflectance_percent": {"450 nm": 48, "550 nm": 48, "633 nm": 48, "650 nm": 48}, "permittivity_at_633_nm": {"ε1": 0.77, "ε2": 15}, "interband_ε2": {"0.5 eV": 74, "0.75 eV": 29, "1 eV": 14, "1.25 eV": 9.3, "1.5 eV": 9.3, "2 eV": 14, "3 eV": 17, "5 eV": 16}, "colour_CIELAB": {"L*": 75, "a*": 0, "b*": 0, "C*": 0}, "sunlight_absorbed_by_an_opaque_piece_percent": 35, "daylight_through_a_10_nm_film_percent": 27, "width_of_hyperbolic_range_eV": 0.0, "absorption_of_a_small_sphere_in_water_um2_per_um3": {"400 to 700 nm": 14, "700 to 1350 nm": 6.0}, "mean_interband_ε2_from_800_to_2500_nm": 22}, "ground_state": {"method": "r²SCAN", "program": "dft", "energy_above_hull_meV_per_atom": 28, "magnetic_order": "none"}, "notes_on_the_results": {"notes": ["The free electrons' plasma energy is 7.28 eV (8.0 at 8° from c, 7.0 along b and 6.8 nearly perpendicular to the bc plane). The plasmon is given for light polarised in the direction in which the crystal conducts best. That polarisation's ε₁ first rises through zero at 1.86 eV, but with an ε₂ of 15 that is too damped to count as a plasmon. The lowest zero that is sharp, or has little loss, is the plasmon at 23.33 eV.", "Up to 8 eV, the mean ε₂ of the transitions between bands has local peaks of 17 at 3.0 eV and 19 at 5.6 eV. For light polarised in the direction in which the crystal conducts best, the ε₂ of the transitions between bands is already over 1 at 0.3 eV, the lowest energy that is looked at, so no onset is given. A clear window, in which it stays under 1 just above the plasmon, is looked for only where the plasmon lies under 5 eV.", "Between 0.5 and 5 eV, a small sphere of it in water absorbs with its most prominent peak at 1.72 eV, where its cross-section for each volume is 15 μm² per μm³ and ε is −4.6 + 11i for the polarisation that absorbs most. By 5 eV that cross-section has risen further, to 27. The sphere's plasmon needs ε₁ near −3.5 and a small ε₂.", "From 3.60 eV to 3.78 eV, ε₁ is negative for one polarisation and positive for another, and that is the widest of several such stretches. But to count as hyperbolic it has to be larger in size than ε₂ in both, and no such range is 0.05 eV wide. Within that stretch it comes nearest at 3.64 eV, where ε is −0.07 + 15i along a and 0.66 + 16i perpendicular to the ab plane.", "The remaining notes are on the crystal's structure and ground state.", "The crystal lies 28 meV per atom above another structure of this formula, one from Alexandria in space group Immm."]}, "run_times": {"this_property": ["r²SCAN single point with independent-particle optics (4 atoms, 864 k-points, 42 empty bands): 21 min on 4 vCPUs (AMD EPYC)."]}}